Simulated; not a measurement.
{"formula": "Pb5Bi2Te8", "space_group": "P-3m1", "property": "Bader charges", "method": {"name": "r²SCAN+rVV10, with Bader's analysis of the density", "program": "our DFT code", "known_error": "In our tests on over 100 crystals, our DFT code's and VASP's mean charges of an element differed by 0.01 e in the median, and by about 0.3 e at most, in perchlorates, where our DFT code's match a calculation with all the electrons."}, "notes": ["Sites are numbered by element in the order of the structure's list, and are given only where an element's atoms differ by 0.05 e or more.", "A Bader charge is not an oxidation state: in a salt it's usually smaller, and in an alloy it also counts how the atoms share the space.", "Our own script averages the atoms' charges, and gives any maximum of the density on a bond between two like atoms of a non-metal or metalloid to those atoms.", "The values leave out spin–orbit coupling.", "The remaining notes are on the crystal's structure and ground state.", "Without spin–orbit coupling, the gap in r²SCAN+rVV10 of a compound of Pb, Bi or Po can be far wider than the real one, as it is in PbTe and Bi₂Te₃.", "With spin–orbit coupling a gap in r²SCAN+rVV10 is usually too narrow, so it needn't be nearer the real one than the gap without."], "structure": {"cell": {"a": 4.52, "c": 29.172}, "sites": [["Pb", "1a", 0, 0, 0], ["Pb", "2d", "1/3", "2/3", 0.1306], ["Pb", "2d", "1/3", "2/3", 0.7383], ["Bi", "2c", 0, 0, 0.3951], ["Te", "2c", 0, 0, 0.1959], ["Te", "2d", "1/3", "2/3", 0.3268], ["Te", "2d", "1/3", "2/3", 0.5488], ["Te", "2d", "1/3", "2/3", 0.9347]], "relaxed_in": "r²SCAN+rVV10", "starting_structure": "a calculated one, made by putting other elements into a structure from the Materials Project or the Crystallography Open Database and relaxing it with the learned potential PET-OMat"}, "values": {"mean_charges_e": {"Pb": 0.75, "Bi": 0.78, "Te": -0.67}, "charges_of_unlike_sites_e": {"Te1": -0.76, "Te2": -0.71, "Te3": -0.44, "Te4": -0.76}, "mean_basin_volumes_Å3": {"Pb": 27.4, "Bi": 28.0, "Te": 40.4}}, "ground_state": {"method": "r²SCAN+rVV10", "program": "our DFT code", "energy_above_hull_meV_per_atom": 4, "magnetic_order": "none"}, "run_times": {"this_property": ["Our DFT code, r²SCAN+rVV10 single point with Bader charges (15 atoms, 144 k-points): 20 s on 16 vCPUs (Intel Xeon)."]}}